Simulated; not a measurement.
{"property": "capture of carriers at a defect's level", "host": "diamond", "formula": "C", "space_group": "Fd-3m", "defect": "O on a site of C next to Sn on a site of C", "symbol": "O_C–Sn_C", "level": "(-1/-2)", "series": ["Capture at the levels of O_C–Sn_C in diamond", "Capture at the (-1/-2) level of O_C in diamond, alone and with a neighbouring defect", "Capture at the (-1/-2) level of Sn_C in diamond, alone and with a neighbouring defect"], "method": "Every value is calculated by DFT, and not measured, in our plane-wave PAW DFT code. Each is under its method's name: the screened hybrid HSE06; DD-r²SCAN, which is r²SCAN with a share of 1/ε∞ = 0.173 of unscreened exact exchange; the middle-range hybrid HISS; or plain r²SCAN, whose gap is too narrow. The cell has 216 sites, on r²SCAN's lattice, with a shifted 2×2×2 k-mesh and smooth cutoffs centred on 510 eV (HSE06 and HISS) and 540 eV (DD-r²SCAN and r²SCAN). Each charge's start came from a search of many sites, shapes and spins in r²SCAN and HSE06, on an earlier build, or from further HSE06 relaxations that bettered it. HSE06 relaxed those starts. To find two states that a downhill path joins, one charge's structure is then given the other charge and relaxed. Each method relaxed both states at those spins, and followed each along the line through the minima, with closed shells kept unpolarised. Lower electronic states were searched for at both minima's structures, and not at the other points. The points take a looser SCF tolerance than the default, which moved a test's energy by under 0.2 meV. Where the carrier leaves its orbital on the defect, the difference of the two curves is extended as a straight line. Levels have Kumagai and Oba's correction (Phys. Rev. B 89, 195205), and count from that method's own band edges. Cross-sections follow Alkauskas, Yan and Van de Walle (Phys. Rev. B 90, 075202), on each method's anharmonic curves. All take HSE06's electron–phonon coupling with the bands within 26 meV of the edge, uncorrected for the cell's charge, and a point charge's Sommerfeld factor at HSE06's harmonic mean mass. That analysis is by our own code. There is no spin–orbit coupling, dispersion term, vibrational entropy or narrowing of the gap by vibrations.", "lab_check": {"result": "This kind missed most of the marks that were set before it was compared with measurements. Only its levels passed. The figures are HSE06's, mostly for Si, Ge and GaN, and no gate oxide or silicon nitride was checked.", "levels": "Passed in HSE06 and DD-r²SCAN, and missed in the other two. 55 of 57 were found, and missed by 0.13 eV on average (10% of the gap), and by up to 0.67. DD-r²SCAN's missed by 0.13, HISS's by 0.18 and r²SCAN's by 0.28. Differences within a host missed by 0.14 eV, which is 90% of their mean size, though those over 0.2 eV had the right sign in 93% of pairs. The only three in oxides (Ga₂O₃ and ZnO) were all about 0.4 eV too shallow (34 to 71% of their depth). HSE06's gaps of GaN and AlN are 8% too narrow, and the other hybrids' 5 to 16% too wide. Oxides' gaps may be further off.", "relaxation_energies": "Missed. 20 were too large by 0.17 eV on average (53% of the measured mean), as an offset and not a factor, and the other hybrids' were larger still. In GaN about 0.07 eV of that comes from how the measured ones are defined. Changes within a host were good to 28%, and those over 0.1 eV had the right sign in 96% of pairs. Ten phonon energies were 37% too low, largely as they leave out the ions beyond the cell.", "light": "Missed. All 16 energies were too low, by 0.45 eV on average (17%; DD-r²SCAN's missed by 12% and HISS's by 11%) and by up to 1.3 in ZnO, though changes over 0.2 eV within a host all had the right sign. Ten widths in GaN were within 11% on average, but their order was unreliable.", "cross_sections": "Missed badly. 30 of 44 got a value. The 16 that release under three times their relaxation energy were off by a median factor of 10, and by up to 10⁵. The other 14 were off by a median factor of about 6,000, and by up to 10¹⁰ or more, nearly all too low, as were all 7 at attractive centres.", "barriers": "Missed. The cross-sections' own had a value for only 11, which missed by 0.02 eV on average, or as much as their size. Of the 16 classical barriers on the curves, 8 were under 0.1 eV, and the rest were 0.12 to 2.3 eV. So a high barrier or a small cross-section here doesn't show that the real capture is slow."}, "known_error": "A random sample, of 69 levels of 25 defects, was repeated in HSE06 in a cell about twice as large, at one k-point. In gaps over 2 eV the levels moved by 0.3% of the gap on average, the relaxation energies by 1.5% of their mean and the barriers by 5% of theirs. In narrower gaps those were 1.3%, 7% and 27%, the last mostly in a few cases. Cross-sections typically moved under twofold, but at worst by over 10⁵ (in Ge). By the later, fuller set of those repeats, about one in nine distances between the minima, and one in seven Huang–Rhys factors, moved by 10% or more. Searching 26 crossings in all coordinates changed their barriers by about 20% of their mean, and lowered 5 by over 0.1 eV. In a small cell, VASP's HSE06 repeated 172 sums of the two relaxation energies to 0.3% of their mean in the wider gaps, and to 0.5% in the narrower. In one more it ended in another electronic state, and was 55% higher. A barrier that rests on an extended curve is rough. Searching 61 defects again, with three times the random moves, found a lower state at 7 of their 183 stable charges (4%).", "definitions": "Q is the mass-weighted distance along the straight line from the higher charge's minimum (x = 0) to the lower's (x = 1). A charge's relaxation energy is its energy at the other's structure above its own minimum. Its phonon energy is from the cell's curvature along Q about that minimum, and its Huang–Rhys factor counts the phonons in its relaxation. A barrier on the curves is the least classical energy at which the two states meet, with the carrier at its band's edge. Tunnelling or a crossing off the line can make a real activation energy far lower, and a repulsive centre's field adds to it. Marcus's is (released − λ)²/4λ, for the mean relaxation energy λ, where the two are within twofold. A capture is inverted if it releases more than the final charge's relaxation energy. Light's energies are vertical ones, between the level and that band's edge. They're given where they lie in the gap and both charges keep the carrier on the defect, and don't show that it glows. A width is at half height, for a Gaussian. It takes one vibration along the line for all those in the cell, and so is narrower than they would give wherever soft and stiff ones both take part. A cross-section is for direct capture by many phonons alone, into one final structure, and is the coefficient over √(3kT/m), with the density-of-states mass. It leaves out capture through excited or hydrogen-like states, other vibrations, Auger capture and light, so a real one can be far larger. The carrier is taken to be in its band, though many oxides trap holes by themselves. A host's atom between the sites, with an empty site beside it, has sometimes just swung aside by about 1 Å, with its bonds whole. A small v is a vacancy.", "notes_with_values_in_HSE06_unless_they_name_another_method": ["Some of these results are doubtful; see the notes after them."], "band_gap_eV": {"HSE06": 5.3, "DD-r²SCAN": 5.59, "HISS": 6.02, "r²SCAN": 4.36}, "level_above_valence_band_eV": {"HSE06": 3.27, "DD-r²SCAN": 3.37, "HISS": 3.51, "r²SCAN": 2.85}, "distance_between_the_minima_u½Å": {"HSE06": 0.57, "DD-r²SCAN": 0.58, "HISS": 0.73, "r²SCAN": 0.44}, "longest_move_of_an_atom_Å": {"HSE06": 0.05, "DD-r²SCAN": 0.05, "HISS": 0.06, "r²SCAN": 0.03}, "states": [{"charge": -1, "net_spin_μB": 1, "structure_in_HSE06": "One O lies 0.79 Å from a 4-fold site of C, with 2 C at 1.29 to 1.31 Å and 1 Sn at 2.31 Å. One Sn lies 0.57 Å from a 4-fold site of C, with 6 C at 2.00 to 2.19 Å and 1 O at 2.31 Å. Those two atoms are 2.31 Å apart. Of the host's other atoms, these have drawn apart: C–C from 1.54 to 2.28 Å.", "relaxation_energy_eV": {"HSE06": 0.06, "DD-r²SCAN": 0.07, "HISS": 0.09, "r²SCAN": 0.05}, "phonon_energy_meV": {"HSE06": 41, "DD-r²SCAN": 41, "HISS": 37, "r²SCAN": 48}, "Huang_Rhys_factor": {"HSE06": 1.6, "DD-r²SCAN": 1.7, "HISS": 2.3, "r²SCAN": 1.1}}, {"charge": -2, "net_spin_μB": 0, "structure_in_HSE06": "One O lies 0.79 Å from a 4-fold site of C, with 2 C at 1.29 to 1.30 Å and 1 Sn at 2.29 Å. One Sn lies 0.62 Å from a 4-fold site of C, with 6 C at 2.01 to 2.15 Å and 1 O at 2.29 Å. Those two atoms are 2.29 Å apart. Of the host's other atoms, these have drawn apart: C–C from 1.54 to 2.28 Å.", "relaxation_energy_eV": {"HSE06": 0.08, "DD-r²SCAN": 0.09, "HISS": 0.12, "r²SCAN": 0.06}, "phonon_energy_meV": {"HSE06": 46, "DD-r²SCAN": 47, "HISS": 43, "r²SCAN": 52}, "Huang_Rhys_factor": {"HSE06": 1.8, "DD-r²SCAN": 1.9, "HISS": 2.7, "r²SCAN": 1.2}}], "electron_capture": {"reaction": "O_C–Sn_C(-1) + e⁻ → O_C–Sn_C(-2)", "centre": "repulsive", "energy_released_eV": {"HSE06": 2.03, "DD-r²SCAN": 2.22, "HISS": 2.51, "r²SCAN": 1.51}, "barrier_on_the_curves_eV": {"HSE06": "over 2.5", "DD-r²SCAN": "over 2.5", "HISS": "over 2.5", "r²SCAN": "over 2.5"}, "Marcus's_barrier_eV": {"HSE06": "over 2.5", "DD-r²SCAN": "over 2.5", "HISS": "over 2.5", "r²SCAN": "over 2.5"}, "emitted_light_eV": {"HSE06": 1.95, "DD-r²SCAN": 2.13, "HISS": 2.39, "r²SCAN": 1.44}, "its_width_at_0_K_eV": {"HSE06": 0.15, "DD-r²SCAN": 0.16, "HISS": 0.18, "r²SCAN": 0.14}, "absorbed_light_that_frees_the_carrier_eV": {"HSE06": 2.09, "DD-r²SCAN": 2.28, "HISS": 2.59, "r²SCAN": 1.56}, "doubts_on_the_cross_section": "In HSE06 the capture releases over three times its relaxation energy, where one vibration gives far too little, and other routes usually take over.", "direct_multiphonon_cross_section_at_300_K_cm²": {"HSE06": "under 1e-24", "DD-r²SCAN": "under 1e-24", "HISS": "under 1e-24", "r²SCAN": "under 1e-24"}, "in_HSE06": {"coupling_eV_per_u½Å": 0.012, "coupling_taken_at": "O_C–Sn_C(-2)", "Sommerfeld_factor_at_300_K": 0.00065}}, "hole_capture": {"reaction": "O_C–Sn_C(-2) + h⁺ → O_C–Sn_C(-1)", "centre": "attractive", "energy_released_eV": {"HSE06": 3.27, "DD-r²SCAN": 3.37, "HISS": 3.51, "r²SCAN": 2.85}, "barrier_rests_on_an_extended_curve_in": "HSE06, DD-r²SCAN, HISS and r²SCAN", "barrier_on_the_curves_eV": {"HSE06": "over 2.5", "DD-r²SCAN": "over 2.5", "HISS": "over 2.5", "r²SCAN": "over 2.5"}, "Marcus's_barrier_eV": {"HSE06": "over 2.5", "DD-r²SCAN": "over 2.5", "HISS": "over 2.5", "r²SCAN": "over 2.5"}, "emitted_light_eV": {"HSE06": 3.2, "DD-r²SCAN": 3.3, "HISS": 3.43, "r²SCAN": 2.8}, "its_width_at_0_K_eV": {"HSE06": 0.11, "DD-r²SCAN": 0.12, "HISS": 0.12, "r²SCAN": 0.11}, "absorbed_light_that_frees_the_carrier_eV": {"HSE06": 3.35, "DD-r²SCAN": 3.46, "HISS": 3.63, "r²SCAN": 2.91}, "doubts_on_the_cross_section": "In HSE06 the capture releases over three times its relaxation energy, where one vibration gives far too little, and other routes usually take over. An attractive centre often captures much faster through its hydrogen-like states.", "direct_multiphonon_cross_section_at_300_K_cm²": {"HSE06": "under 1e-24", "DD-r²SCAN": "under 1e-24", "HISS": "under 1e-24", "r²SCAN": "under 1e-24"}, "in_HSE06": {"coupling_eV_per_u½Å": 0.037, "coupling_taken_at": "O_C–Sn_C(-1)", "Sommerfeld_factor_at_300_K": 32.0}}, "agreement_between_methods": {"the_level_lies": {"in the gap's upper half": "HSE06, DD-r²SCAN, HISS and r²SCAN"}, "the_lower_barrier_on_the_curves_is": {"neither, within 0.05 eV or both too high": "HSE06, DD-r²SCAN, HISS and r²SCAN"}, "the_electron's_capture_is": {"inverted": "HSE06, DD-r²SCAN, HISS and r²SCAN"}, "the_hole's_capture_is": {"inverted": "HSE06, DD-r²SCAN, HISS and r²SCAN"}, "range_of_λ_among_the_hybrids_as_percent_of_its_mean": 34}, "atoms_in_HSE06": {"orbital_that_takes_the_carrier": "By Löwdin's projections at x = 0.5 and one k-point, which can make like atoms differ, it has 24% on C7 (mostly p), 24% on C6 (mostly p), 12% on C4 (mostly p) and 12% on C5 (mostly p), and 6% on the half of the atoms that is furthest from the defect.", "bonds_and_near_distances_that_change_most_Å_from_-1_to_-2": ["C7–Sn1 2.191 → 2.150", "C6–Sn1 2.191 → 2.150", "C4–Sn1 2.045 → 2.070", "C5–Sn1 2.045 → 2.070", "O1–Sn1 2.310 → 2.290", "C8–C6 1.519 → 1.502"], "columns": "atom | place at x = 0, in Å from the defect's middle | move to x = 1, in Å | moments at x = 0 and 1, in μB", "nearest_atoms": ["O1 | 0.80 -0.21 0.80 | 0.01 0.01 0.01 | 0.02 0.00", "Sn1 | -0.80 0.21 -0.80 | 0.02 -0.04 0.02 | 0.05 0.00", "C1 | 0.52 1.02 0.52 | 0.01 0.01 0.01 | -0.01 0.00", "C2 | 1.70 -0.55 1.70 | 0.00 0.00 0.00 | 0.00 0.00", "C3 | -2.13 -0.49 -2.13 | 0.00 0.00 0.00 | -0.01 0.00", "C4 | -2.14 1.58 -0.09 | 0.00 -0.01 0.00 | 0.09 0.00", "C5 | -0.09 1.58 -2.14 | 0.00 -0.01 0.00 | 0.09 0.00", "C6 | -1.24 -1.30 0.72 | -0.01 0.02 0.00 | 0.22 0.00", "C7 | 0.72 -1.30 -1.24 | 0.00 0.02 -0.01 | 0.22 0.00", "C8 | -2.04 -0.33 1.57 | -0.01 -0.01 0.01 | 0.02 0.00"]}, "curves_in_HSE06": {"columns": "x | Q in u½Å | the cell's energy in eV above its own minimum, of O_C–Sn_C(-1) | of O_C–Sn_C(-2). Brackets mark a point that the curve leaves out, as one charge's electrons are changing their state there or before it, and a dash one that wasn't obtained.", "points": ["-6.33 | -3.61 | 2.598 | 3.995", "-4.64 | -2.65 | 1.400 | 2.426", "-3.04 | -1.74 | 0.601 | 1.274", "-1.47 | -0.84 | 0.140 | 0.486", "0.00 | 0.00 | 0.000 | 0.081", "0.25 | 0.14 | 0.004 | 0.046", "0.50 | 0.29 | 0.016 | 0.020", "0.75 | 0.43 | 0.036 | 0.005", "1.00 | 0.57 | 0.065 | 0.000", "2.31 | 1.32 | 0.349 | 0.143", "3.67 | 2.09 | 0.900 | 0.606", "5.04 | 2.87 | (1.541) | 1.404", "6.47 | 3.69 | – | 2.602"]}, "host_crystal": {"primitive_cell_Å": ["0.0000 1.7799 -1.7799", "-1.7799 -1.7799 0.0000", "0.0000 1.7799 1.7799"], "supercell_matrix": [[-3, 0, 3], [-3, 0, -3], [-3, -6, -3]], "nearest_image_Å": 10.7, "means_over_directions_in_r²SCAN": {"optical_permittivity": 5.78, "static_permittivity": 5.78}, "masses_of_one_band_and_valley_in_HSE06": {"electron": {"density_of_states": 0.48, "harmonic_mean": 0.37}, "hole": {"density_of_states": 0.61, "harmonic_mean": 0.33}}}, "notes_on_the_results": {"notes_with_values_in_HSE06_unless_they_name_another_method": ["At the charge -1 the O has left its site for the middle of a C–C bond, and the other guest has moved towards the emptied site, so the pair's name fits poorly.", "At the charge -2 the O has left its site for the middle of a C–C bond, and the other guest has moved towards the emptied site, so the pair's name fits poorly."]}, "run_times": ["HSE06 relaxation and search for lower electronic states in our DFT code, 3 runs (216 atoms): 27 to 31 s each on one H100.", "HSE06 in our DFT code: both charges' relaxations, the points of both curves, and the searches for lower electronic states (216 atoms): 282 s on one H100.", "HSE06 relaxation of the perfect supercell, and band edges in the primitive cell, in our DFT code (216 atoms): 13 s on one H100.", "HSE06 electron–phonon couplings with the band edges in our DFT code (216 atoms): 176 s on one H100.", "DD-r²SCAN in our DFT code: both charges' relaxations, the points of both curves, and the searches for lower electronic states (216 atoms): 298 s on one H100.", "DD-r²SCAN relaxation of the perfect supercell, and band edges in the primitive cell, in our DFT code (216 atoms): 15 s on one H100.", "HISS in our DFT code: both charges' relaxations, the points of both curves, and the searches for lower electronic states (216 atoms): 388 s on one H100.", "HISS relaxation of the perfect supercell, and band edges in the primitive cell, in our DFT code (216 atoms): 24 s on one H100.", "r²SCAN in our DFT code: both charges' relaxations, the points of both curves, and the searches for lower electronic states (216 atoms): 1,633 s on 32 vCPUs (AMD EPYC 9755).", "r²SCAN relaxation of the perfect supercell, and band edges in the primitive cell, in our DFT code (216 atoms): 38 s on 32 vCPUs (Intel Xeon)."]}